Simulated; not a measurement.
{"formula": "Ba2CuTeO6", "space_group": "P-1", "property": "the optical frequencies, with the atoms that move in each", "method": {"name": "lattice dynamics at Γ, starting from the crystal as relaxed in HSE06+D3", "program": "our DFT code", "as_run": ["Our DFT code calculated the vibrations at Γ by perturbation theory in HSE06+D3, for the relaxed crystal, in its magnetic order. The force constants come from a coarser k-mesh than usual, on which soft polar vibrations come out too soft."], "in_general": "The harmonic frequencies at the zone centre of the primitive cell are calculated in the ground state's own method and magnetic order, for a metal or an insulator. They leave out the longitudinal shift, anharmonicity and the rest of the zone, so they can't show that a crystal is stable. Against 15 or more crystals' measurements, r²SCAN's and HSE06's highest frequency was typically 2 or 3% off, more if soft. Our DFT code gives the force constants, or VASP the forces on displaced atoms, from which our own scripts take them. The scripts impose the crystal's symmetry and the acoustic sum rule, and find the modes."}, "notes": ["Our DFT code calculated the vibrations at Γ by perturbation theory in HSE06+D3, for the relaxed crystal, in its magnetic order. The force constants come from a coarser k-mesh than usual, on which soft polar vibrations come out too soft."], "caution": "Some of these results are doubtful; see the notes after them.", "structure": {"cell": {"a": 5.66, "b": 5.803, "c": 9.994, "alpha": 74.11, "beta": 88.58, "gamma": 60.96}, "sites": [["Ba", "2i", 0.1286, 0.7391, 0.3805], ["Ba", "2i", 0.2936, 0.4328, 0.8487], ["Cu", "2i", 0.3938, 0.1889, 0.2142], ["Te", "1a", 0, 0, 0], ["Te", "1f", 0.5, 0, 0.5], ["O", "2i", 0.1503, 0.6416, 0.1291], ["O", "2i", 0.1583, 0.1007, 0.1255], ["O", "2i", 0.1637, 0.204, 0.3773], ["O", "2i", 0.3308, 0.8761, 0.9133], ["O", "2i", 0.3728, 0.2712, 0.5976], ["O", "2i", 0.3799, 0.7922, 0.6404]], "relaxed_in": "HSE06+D3", "starting_structure": "a calculated one from the Open Quantum Materials Database"}, "values": {"lowest_optical_vibration_at_Γ_in_cm⁻¹": null, "highest_vibration_at_Γ_without_the_longitudinal_shift_in_cm⁻¹": null}, "notes_on_the_results": {"notes": ["This tool's values are printed only as calculated, and are too unsure to count as results. It has a soft vibration that may be polar, which may need a finer k-mesh than is used for a cell of this size.", "Optical vibrations at Γ in cm⁻¹, each with the element that has the largest share of its kinetic energy: 51 (50% O), 62 (54% Ba), 77 (59% O), 79 (71% Ba), 84 (63% Ba), 98 (82% Ba), 99 (86% Ba), 109 (76% Ba), 110 (61% Ba), 116 (67% Ba), 120 (46% Ba), 123 (91% Ba), 130 (75% Ba), 137 (55% Ba), 147 (37% Te), 150 (45% Ba), 153 (67% O), 156 (68% O), 156 (64% Cu), 164 (68% Cu), 188 (86% O), 200 (56% Te), 205 (80% O), 221 (45% Cu), 237 (89% O), 253 (66% Cu), 256 (85% O), 269 (68% Cu), 271 (65% O), 285 (66% O), 294 (88% O), 329 (94% O), 352 (74% O), 361 (75% O), 366 (61% O), 377 (58% O), 382 (99% O), 393 (100% O), 400 (70% O), 407 (75% O), 408 (100% O), 413 (99% O), 419 (99% O), 478 (87% O), 504 (95% O), 590 (98% O), 595 (100% O), 617 (100% O), 627 (100% O), 627 (87% O), 644 (87% O), 665 (93% O), 678 (88% O), 689 (91% O), 715 (100% O), 761 (88% O), 777 (99% O). In a polar crystal these are the transverse frequencies.", "Each element's frequency in cm⁻¹, if one of its atoms moved in every primitive cell, all in step, with the other atoms held, as a root mean square over sites and directions: Ba 110, Cu 228, Te 324 and O 456. The root mean square of all the frequencies at Γ, with the three acoustic ones as zero, is 378 cm⁻¹."]}, "run_times": {"this_calculation": ["Our DFT code, HSE06+D3 DFPT Γ-point phonons with their ground state (40 atoms, 12 k-points, spin-polarised): 8.1 h on 32 vCPUs (AMD EPYC)."]}}